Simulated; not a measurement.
{"formula": "Zr3Se4", "space_group": "Cmmm", "property": "relaxed structure and formation energy", "method": {"name": "r²SCAN", "program": "dft", "known_error": "On compounds other than oxides and halides in our tests, it missed measured formation enthalpies by 0.06 eV per atom and volumes by 1.6% on average. Its competing phases and elements may have used any of our builds. Put on one zero, their energies agreed within 0.13 meV per atom in nine of ten, but about one magnetic run in fifty ended in another state."}, "notes": ["A learned potential took the relaxation's first steps, and DFT finished it. No distortion of lower symmetry was looked for, except any that an order of spins or orbitals brings, so the crystal may be unstable against one.", "The hull is built from a list of measured and predicted phases of these elements, in the same method. Most of those were relaxed by a learned potential and then loosely by DFT, which in a few left the potential's cell as it was.", "In our tests the cohesive energies of 22 transition metals missed by 0.4 eV per atom on average, and a compound carries its elements' errors in proportion.", "The states at the Fermi level are averaged over about 0.1 eV.", "A label such as Zr1 counts that element's sites, in the structure's order.", "The formation energy is relative to ω-Zr (lower in r²SCAN than its usual form) and trigonal Se.", "The relaxed crystal is itself among the listed phases, one from the Materials Project."], "caution": "Some of these results are doubtful; see the notes after them.", "values": {"formation_energy_eV_per_atom": -1.491, "energy_above_hull_meV_per_atom": 89, "cohesive_energy_eV_per_atom": 5.37, "band_gap_eV": 0.0, "states_at_fermi_level_per_eV_per_atom": 0.56, "unenhanced_sommerfeld_coefficient_mJ_per_K2_per_mol_of_atoms": 1.32, "density_g_per_cm3": 6.24, "volume_Å3_per_atom": 22.42, "magnetic_order": "none", "dimensions_of_bonding": 3, "is_polar": false, "nearest_neighbours_Å": {"Zr–Se": 2.66}, "neighbours": {"Zr1": "6 Se (4 at 2.75 and 2 at 2.80 Å) [ZrSe₆ octahedron]", "Zr2": "6 Se (2 at 2.66 and 4 at 2.72 Å) [ZrSe₆ octahedron, angles 86 to 94°]", "Se1": "4 Zr (2 at 2.66 and 2 at 2.75 Å)", "Se2": "5 Zr (4 at 2.72 and 1 at 2.80 Å)"}, "shortest_distances_of_other_pairs_Å": {"Zr–Zr": 3.8}, "lowest_mixture_of_other_formulas": [{"formula": "Zr2Se3", "space_group": "Cc", "share_of_atoms": 0.714, "formation_energy_eV_per_atom": -1.59, "structure_is_by_analogy": true}, {"formula": "ZrSe", "space_group": "P-6m2", "share_of_atoms": 0.286, "formation_energy_eV_per_atom": -1.554, "structure_is_from": "the Materials Project"}], "energy_above_that_mixture_meV_per_atom": 89}, "structure": {"cell": {"a": 7.76, "b": 10.651, "c": 3.798}, "sites": [["Zr", "2a", 0, 0, 0], ["Zr", "4f", 0.25, 0.25, 0.5], ["Se", "4h", 0.256, 0, 0.5], ["Se", "4i", 0, 0.2627, 0]], "relaxed_in": "r²SCAN", "before_relaxation": {"source": "a calculated one from the Materials Project", "space_group": "Cmmm", "cell": {"a": 7.887, "b": 10.711, "c": 3.765}, "sites": [["Zr", "2a", 0, 0, 0], ["Zr", "4f", 0.25, 0.25, 0.5], ["Se", "4h", 0.2575, 0, 0.5], ["Se", "4i", 0, 0.2641, 0]]}}, "notes_on_the_results": {"notes": ["Through its 6 Se, Zr1 shares edges with 10 Zr. Through its 6 Se, Zr2 shares edges with 8 Zr, and corners with 6 Zr (Zr–Se–Zr 174 to 178°).", "Another structure of this formula, one built by analogy with a form of Ti₃Se₄, in space group P6_3/m, lies 70 meV per atom below the crystal. That structure has a formation energy of −1.560 eV per atom and 25.5 Å³ per atom, and is listed with 14 atoms in its primitive cell. On its own mesh of k-points, that structure's gap is zero in r²SCAN.", "No lower state came from starting with parallel or opposed spins. The relaxation ended with a net 0.09 μB in its cell of 7 atoms, which counts as only a trace, so the final run had no spin."]}, "run_times": {"relaxation_and_ground_state": ["The learned potential PET-MAD, first guess at the structure, which DFT may not use (7 atoms): 10 s on 4 vCPUs (AMD EPYC).", "r²SCAN single point, 9 runs (7 atoms): from 6 s (54 k-points, spin-polarised) to 20 s (224 k-points, spin-polarised, light settings) on 4 vCPUs, summing to 2.2 min.", "r²SCAN single point, 4 runs (14 atoms, spin-polarised, light settings): from 12 s (5×5×5 k-mesh) to 24 s (160 k-points) on 16 vCPUs (AMD EPYC), summing to 65 s.", "r²SCAN relaxation, 2 runs (7 atoms): 13 s (600 k-points, 5 steps) and 19 s (240 k-points, spin-polarised, 6 steps) on 16 vCPUs (AMD EPYC).", "r²SCAN relaxation (7 atoms, 240 k-points, spin-polarised, 6 steps): 27 s on 4 vCPUs (AMD EPYC 9R45).", "r²SCAN single point with band energies (7 atoms, 288 k-points, bands at 247 k-points): 10 s on 16 vCPUs (AMD EPYC).", "Together these used 40 vCPU-minutes."]}}